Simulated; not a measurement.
{"formula": "La10Sn4N3", "space_group": "I4/mmm", "property": "Mössbauer parameters", "of": {"nucleus": "119Sn"}, "method": {"name": "r²SCAN", "program": "dft", "known_error": "In our tests its isomer shifts missed 27 measured ones by 0.12 mm/s on average, and its splittings were typically a quarter off, and too large for tin(II)."}, "notes": ["The parameters are for atoms at rest. Velocities are for the γ ray of 23.87 keV. The splitting has the sign of eQVzz, for the excited level's tabulated quadrupole moment Q of −132 mb (Stone, IAEA, INDC(NDS)-0833, 2021). A site's number counts its element's sites in the structure's order.", "The isomer shift is against CaSnO₃ or SnO₂, from the density at the nucleus by a straight line that is fitted to the measured shifts of 27 sites. How well it ranks similar crystals hasn't been tested.", "Spin–orbit coupling is left out, which can move the gradients at and beside Sn. In our tests it moved some heavy elements' by next to nothing, and Bi's in Bi₂Se₃ by over half."], "values": {"sites": {"Sn1": {"isomer_shift_mm_per_s": 1.85, "quadrupole_splitting_mm_per_s": 0.41, "Vzz_1e21_V_per_m2": -4.91, "asymmetry": 0, "Vzz_axis": "along c (towards a neighbouring La)"}, "Sn2": {"isomer_shift_mm_per_s": 1.77, "quadrupole_splitting_mm_per_s": 0.13, "Vzz_1e21_V_per_m2": -1.52, "asymmetry": 0, "Vzz_axis": "along c"}}, "mean_isomer_shift_mm_per_s": 1.81}, "structure": {"cell": {"a": 5.081, "c": 37.095}, "sites": [["La", "4c", 0, 0.5, 0], ["La", "4e", 0, 0, 0.0678], ["La", "4e", 0, 0, 0.2106], ["La", "8g", 0, 0.5, 0.1368], ["Sn", "4e", 0, 0, 0.301], ["Sn", "4e", 0, 0, 0.4317], ["N", "2a", 0, 0, 0], ["N", "4e", 0, 0, 0.1423]], "relaxed_in": "r²SCAN", "starting_structure": "a calculated one from the Alexandria database"}, "ground_state": {"method": "r²SCAN", "program": "dft", "energy_above_hull_meV_per_atom": 7, "magnetic_order": "none"}, "notes_on_the_results": {"notes": ["At Sn1, a coarser mesh of k-points changes the quadrupole splitting by 0.03 mm/s.", "At Sn2, a coarser mesh of k-points changes the quadrupole splitting by 0.01 mm/s.", "By Löwdin's projections, Sn1's valence shell holds 1.42 s and 3.28 p electrons, of which the p orbital along the axis of Vzz holds 1.11 electrons, and the two across it 1.08 each on average; Sn2's valence shell holds 1.38 s and 3.12 p electrons, of which the p orbital along the axis of Vzz holds 1.05 electrons, and the two across it 1.03 each on average. These counts move charge from anions to cations, so they compare only between sites with like neighbours, and to about 0.03 electron. In our tests an imbalance of under 0.2 electron followed the gradient poorly. In a few test crystals an s electron was worth about +3.6 mm/s of shift, and a p electron −0.4."]}, "run_times": {"this_property": ["r²SCAN single point with electric field gradients, 2 runs (17 atoms): 14 s (200 k-points) and 18 s (400 k-points) on 16 vCPUs (AMD EPYC).", "r²SCAN single point (17 atoms, 200 k-points): 18 s on 16 vCPUs (AMD EPYC).", "Together these used 13 vCPU-minutes."]}}